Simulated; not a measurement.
{"formula": "ZnBe3Se4", "space_group": "P-43m", "property": "point defect", "of": {"defect": "F on Se's site"}, "method": {"name": "r²SCAN supercell at one k-point, searched from several starting structures in PBEsol, corrected for its size, and set against HSE06's band edges", "program": "VASP 6.6.1, with our DFT code for the band edges and the permittivity, and pydefect 0.10.1 for the correction", "known_error": "Twenty donors' levels were 0.15 eV from measured ones on average, but the seven deeper than 0.1 eV were 0.4 off and the worst 1.4; formation energies were 0.5 eV off for Schottky and Frenkel pairs, nearly all in halides, and a like calculation of neutral oxygen vacancies was 0.8 eV off."}, "notes": ["F₂ is taken as no richer than at 1000 K and 1 bar, and all else is at 0 K.", "The remaining notes are on the crystal's structure and ground state.", "The gap in r²SCAN is typically 20 to 30% too narrow, by our tests."], "caution": "Some of these results are doubtful; see the notes after them.", "structure": {"cell": {"a": 5.293}, "sites": [["Zn", "1a", 0, 0, 0], ["Be", "3c", 0, 0.5, 0.5], ["Se", "4e", 0.2618, 0.2618, 0.2618]], "relaxed_in": "r²SCAN", "starting_structure": "a calculated one, made by putting other elements into a structure from the Materials Project or the Crystallography Open Database and relaxing it with the learned potential PET-OMat"}, "values": {"host_band_gap_eV": 3.56, "stable_charges": [1, -1], "transition_levels": [{"charges": "+1/-1", "above_valence_band_eV": 2.19, "below_conduction_band_eV": 1.37}], "formation_energy_with_fermi_level_at_valence_band_top_eV": {"+1": 0.47, "0": 2.93, "-1": 4.85}, "formation_energy_with_fermi_level_in_mid_gap_eV": 2.25, "growth_for_these_energies": {"favours_the_defect": "most", "chemical_potentials_from_elements_at_0_K_eV": {"F": -5.17, "Se": -1.7}, "in_equilibrium_with": ["the phases into which the crystal would decompose, in its place", "elemental Zn", "solid BeSe from the Materials Project", "solid ZnSe from the Materials Project", "solid BeF₂ from the Materials Project"]}, "capture_of_a_carrier": {"charge_before": -1, "captures": "hole", "zero_phonon_line_eV": 1.92, "relaxation_energy_eV": 0.83, "mean_phonon_energy_meV": 37, "huang_rhys_factor": null, "classical_barrier_to_nonradiative_capture_eV": 0.36, "emission_peak_if_radiative_eV": 1.09, "emission_width_at_300_K_eV": 0.53}}, "ground_state": {"method": "r²SCAN", "program": "our DFT code", "energy_above_hull_meV_per_atom": 25, "magnetic_order": "none"}, "notes_on_the_results": {"notes": ["Charges from +1 to −1 were calculated, in a supercell of 64 atoms whose images lie 10.6 Å apart. There, at one mean-value k-point, away from Γ, VASP relaxed 13 defect structures with PBEsol, and then, with r²SCAN, the best at each charge that the defect held. A relaxation stops, often at its first step in the second functional, once it is predicted to gain under 4 meV more in the first or 8 meV in the second, and that gain is counted. One that runs out of steps may have up to 50 meV left. The size correction (after Kumagai and Oba) uses a static permittivity of 8.1.", "Aligned by the mean electrostatic potential, HSE06's valence-band top lies 0.34 eV below r²SCAN's, and its conduction-band bottom 0.06 eV above r²SCAN's, whose gap is 3.17 eV with the supercell's settings. Unless it is said below, a deep level stays put while those edges move, so its depth changes by that edge's shift.", "The level (+1/−1) takes more than one electron at once (negative U), and there the charge 0 lies 0.27 eV higher.", "At a charge of +1, it has 2 Be at 1.64 Å, where Se had 3 Be at 2.26 Å and 1 Zn at 2.40 Å (of which 1 Zn is now 3.21 Å away and 1 Be is now 3.56 Å away), and lies 0.8 Å off the site. At a charge of −1, it has 2 Be at 1.62 Å, where Se had 3 Be at 2.26 Å and 1 Zn at 2.40 Å (of which 1 Zn is now 2.65 Å away and 1 Be is now 3.29 Å away), and lies 1.1 Å off the site, and one Zn atom has moved 1.3 Å off its site.", "These energies put the crystal 25 meV per atom above its competing phases of other formulas, which is within the functional's error, so it is taken as level with them, which narrows the chemical potentials' range or fixes them.", "At a charge of −1 the defect can capture a hole from the valence-band top, which frees 1.92 eV. The atoms then move, by 8.1 amu^½ Å in mass-weighted distance, and give 0.83 eV to phonons, so the emission peaks at 1.09 eV. Of that relaxation, 0.08 eV is the correction for the cell's size, mostly for the ions' polarisation beyond it. The motion and its forces are only those within the cell. By the forces that set off that motion, the phonons' mean energy is 37 meV, and so the Huang–Rhys factor is 22. That makes the band 0.41 eV wide at half its height in the cold, and 0.53 eV at 300 K. The two states' parabolas cross 0.36 eV up, which is the classical barrier to capture without light. Any error in HSE06's gap passes into these energies. This capture is at the level (0/−1), 1.92 eV above the valence-band top and 1.64 eV below the conduction-band bottom. That isn't among the levels above, since the state at a charge of 0 misses being stable by 0.27 eV where it comes nearest. In that state, with one unpaired electron and 55% of the atoms' spin on one Zn and one Be, it has 2 Be at 1.63 Å, where Se had 3 Be at 2.26 Å and 1 Zn at 2.40 Å (of which 1 Zn is now 2.78 Å away and 1 Be is now 3.30 Å away), and lies 1.0 Å off the site. Stiff modes rule the phonons' mean energy, and far softer ones the atoms' motion, so that Huang–Rhys factor can't be trusted. In our tests in GaN, this method's emission peaks were 0.15 to 0.9 eV too low.", "Only the nearest neighbours are listed, so longer bonds may be left out. HSE06 often makes so wide a gap too narrow, by a few tenths of an eV or, in the widest, by over 2 eV, so levels may lie further from one edge or both than is given, and one just inside the true gap may be missed. The edges' error also passes into the formation energies of charged states, and of those with a shallow or localised carrier."]}, "run_times": {"this_property": ["Our DFT code, r²SCAN single point (8 atoms, 54 k-points): 6 s on 4 vCPUs (AMD EPYC).", "Our DFT code, HSE06 single point (8 atoms, 32 k-points): 10 s on 16 vCPUs (AMD EPYC).", "Our DFT code, r²SCAN single point with band energies (8 atoms, 128 k-points, bands at 4 k-points): 9 s on 4 vCPUs (AMD EPYC).", "Our DFT code, r²SCAN DFPT Γ-point phonons, permittivity and Born charges with their ground state (8 atoms, 54 k-points, further k-points of its own for the field's response): 44 s on 4 vCPUs (AMD EPYC).", "pydefect, finite-size charge corrections, 12 runs: 3 s each on 4 vCPUs (AMD EPYC), summing to 36 s.", "Its runs, timed or not, include those on the perfect crystal, and any on an element, but not those behind its hull of competing phases."]}}